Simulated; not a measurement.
{"formula": "Cs2CaYbSb2", "space_group": "P-4m2", "property": "relaxed structure and formation energy", "method": {"name": "r²SCAN+rVV10", "program": "our DFT code", "known_error": "On compounds with a large volume per atom in our tests, it missed measured formation enthalpies by 0.06 eV per atom and volumes by 1.7% on average. Its competing phases and elements may have used any of our builds. Put on one zero, their energies agreed within 0.13 meV per atom in nine of ten, but about one magnetic run in fifty ended in another state."}, "notes": ["A learned potential took the relaxation's first steps, and DFT finished it. No distortion of lower symmetry was looked for, except any that an order of spins or orbitals brings, so the crystal may be unstable against one.", "The hull is built from a list of measured and predicted phases of these elements, in the same method. Most of those were relaxed by a learned potential and then loosely by DFT, which in a few left the potential's cell as it was.", "The formation energy is relative to bcc Cs, fcc Ca, fcc Yb and rhombohedral Sb.", "Our list of phases has no other structure of this formula, so none was compared.", "r²SCAN binds trivalent Yb too weakly, by about 0.6 eV for each Yb atom beyond its usual error, and divalent YbCl₂ by 0.4, in our tests against measurement.", "With spin–orbit coupling a gap in r²SCAN+rVV10 is usually too narrow, so it needn't be nearer the real one than the gap without."], "caution": "Some of these results are doubtful; see the notes after them.", "values": {"formation_energy_eV_per_atom": -0.994, "energy_above_hull_meV_per_atom": 1, "cohesive_energy_eV_per_atom": 2.93, "band_gap_eV": 0.22, "gap_is_direct": false, "least_direct_gap_eV": 0.24, "density_g_per_cm3": 4.75, "volume_Å3_per_atom": 42.13, "magnetic_order": "none", "formation_energy_with_spin_orbit_eV_per_atom": -0.982, "band_gap_with_spin_orbit_eV": 0.0, "states_at_fermi_level_with_spin_orbit_per_eV_per_atom": null, "dimensions_of_bonding": 3, "is_polar": false, "nearest_neighbours_Å": {"Ca–Sb": 3.15, "Yb–Sb": 3.15, "Cs–Sb": 3.91}, "neighbours": {"Cs": "5 Sb (1 at 3.91 and 4 at 4.11 Å), 2 Ca at 4.19 Å, 2 Yb at 4.19 Å and 4 Cs at 4.46 Å [1 more Sb at 4.85 Å]", "Ca": "4 Sb at 3.15 Å, 4 Yb at 3.80 Å and 4 Cs at 4.19 Å", "Yb": "4 Sb at 3.15 Å, 4 Ca at 3.80 Å and 4 Cs at 4.19 Å", "Sb": "2 Ca at 3.15 Å, 2 Yb at 3.15 Å and 5 Cs (1 at 3.91 and 4 at 4.11 Å) [1 more Cs at 4.85 Å]"}, "lowest_mixture_of_other_formulas": [{"formula": "CsCaSb", "space_group": "P4/nmm", "share_of_atoms": 0.5, "formation_energy_eV_per_atom": -1.031, "structure_is_by_analogy": true}, {"formula": "CsYbSb", "space_group": "P4/nmm", "share_of_atoms": 0.5, "formation_energy_eV_per_atom": -0.96, "structure_is_by_analogy": true}], "energy_above_that_mixture_meV_per_atom": 1}, "structure": {"cell": {"a": 5.371, "c": 8.762}, "sites": [["Cs", "2g", 0, 0.5, 0.3665], ["Ca", "1a", 0, 0, 0], ["Yb", "1b", 0.5, 0.5, 0], ["Sb", "2g", 0, 0.5, 0.813]], "relaxed_in": "r²SCAN+rVV10", "before_relaxation": {"source": "a calculated one from the Open Quantum Materials Database", "space_group": "P-4m2", "cell": {"a": 5.465, "c": 8.85}, "sites": [["Cs", "2g", 0, 0.5, 0.3633], ["Ca", "1a", 0, 0, 0], ["Yb", "1b", 0.5, 0.5, 0], ["Sb", "2g", 0, 0.5, 0.8139]]}}, "notes_on_the_results": {"notes": ["The values with spin–orbit coupling rest on a further run, with no atom moved. All the others leave it out. In our tests on six compounds, our DFT code and VASP differed by 0.01 eV per atom on average in the coupling's effect on the formation energy. The states vary steeply with energy near the Fermi level, so their average can be far from the density at that level itself.", "With a gap as narrow as this crystal's, r²SCAN+rVV10 can put the wrong valley lowest, as it does in Ge.", "The relaxed crystal is itself among the listed phases, one from OQMD.", "No moments survive from a start with parallel spins.", "The band gap is indirect, from a point near k = (0.3, 0.3, 0.5) to Γ. The least direct gap lies at Γ. r²SCAN puts ytterbium's filled 4f states too high, so the real gap may be much wider than r²SCAN's. Here k is in the reciprocal axes of the conventional cell.", "With spin–orbit coupling it has no gap, as the valence and conduction bands touch."]}, "run_times": {"relaxation_and_ground_state": ["The learned potential PET-MAD, first guess at the structure, which DFT may not use (6 atoms): 9 s on 4 vCPUs (AMD EPYC).", "Our DFT code, r²SCAN+rVV10 single point, 4 runs (6 atoms): from 9 s (75 k-points) to 30 s (36 k-points, spin-polarised) on 4 vCPUs (Intel Xeon), summing to 76 s.", "Our DFT code, r²SCAN+rVV10 relaxation, 2 runs (6 atoms): 20 s (150 k-points, 2 steps) and 34 s (64 k-points, 6 steps) on 4 vCPUs (Intel Xeon).", "Our DFT code, r²SCAN+rVV10 single point (6 atoms, 75 k-points, spin-polarised, light settings): 25 s on 4 vCPUs (Intel Xeon).", "Our DFT code, r²SCAN+rVV10 single point with band energies, 2 runs (6 atoms, 96 k-points): 22 s (bands at 29 k-points) and 32 s (bands at 71 k-points) on 4 vCPUs (Intel Xeon).", "Our DFT code, r²SCAN+rVV10+SOC single point with band energies (6 atoms, 75 k-points, bands at 13 k-points): 17 s on 16 vCPUs (Intel Xeon).", "Our DFT code, r²SCAN+rVV10+SOC single point with density of states (6 atoms, 72 k-points, 576-point k-mesh for the density of states): 50 s on 16 vCPUs (Intel Xeon).", "Together these used 32 vCPU-minutes."]}}